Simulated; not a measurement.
{"series": "Knocking Mo, kicked with all its shared ligands, off bare Mo(110), along the normal, after a modification (added F)", "what_changes": "the coverage, and with it the site", "about": "These values are gathered from the members' own records, and the series may have further members that aren't given here. A pair of members is compared in the methods that have both. The methods disagree on it if two put it in opposite orders, each by more than any stated margin, and it's otherwise too close to tell if one is within that margin. Signs are counted likewise. A percentage is null where the mean size is within the margin. Agreement between methods doesn't show that they're right.", "quantities": [{"quantity": "the least kick that takes it off, in eV", "methods_and_checks": ["Molecular dynamics in r²SCAN in VASP, on few k-points, with each threshold found to within 3%. Where surfaces are compared, each has one site, chosen for its few bonds to the host, and beside a foreign atom if any is. It needn't be the easiest site. A group's atoms all get the same velocity, and the threshold for a recoil of just one of them could be quite different. A sample was searched again in other functionals. Three thresholds in r²SCAN were checked against electron-beam damage. A threshold's largest part is the energy to free an atom, which was checked by 24 elements' cohesive energies, without zero-point or spin–orbit terms. In r²SCAN those are a mean of 0.36 eV (6%) off, and the differences between elements 0.51 eV (25%), of which 94% have the right sign. The three thresholds meet the marks that were set beforehand, but those differences miss theirs, of 20%, so a comparison between elemental solids is rough."], "members": [{"member": "4 in the cell, or 4.8 per nm²: MoF₂ from atom 53, with 14 bonds to Mo", "r²SCAN": 9.52}, {"member": "6 in the cell, or 7.2 per nm²: MoF₂ from atom 49, with 14 bonds to Mo", "note": "Its own record lists doubts.", "r²SCAN": 10.1}]}, {"quantity": "the frozen removal energy, in eV", "methods_and_checks": ["In VASP, on few k-points. The energy to take the kicked atoms far away with every atom frozen, theirs and the slab's, as single points on the r²SCAN structure. The slab and the free atoms are each neutral, and each the lowest that a few starting spins led to. The other methods start from r²SCAN's electronic states, and only rVV10 has long-range dispersion. Nothing relaxes, so it's more than a desorption energy. It can't be measured."], "members": [{"member": "4 in the cell, or 4.8 per nm²: MoF₂ from atom 53, with 14 bonds to Mo", "r²SCAN": 10.75, "r²SCAN+rVV10": 11.27, "PBEsol": 11.88, "RPBE": 9.21}, {"member": "6 in the cell, or 7.2 per nm²: MoF₂ from atom 49, with 14 bonds to Mo", "note": "Its own record lists doubts.", "r²SCAN": 11.04, "r²SCAN+rVV10": 11.57, "PBEsol": 12.16, "RPBE": 9.44}], "agreement": {"margin": 0.1, "all methods": {"on_each_member's_sign": {"agree": 2, "disagree": 0}, "on_each_pair's_order": {"agree": 1, "disagree": 0}}, "r²SCAN+rVV10 against r²SCAN": {"on_each_member's_sign": {"agree": 2, "disagree": 0}, "on_each_pair's_order": {"agree": 1, "disagree": 0}, "mean_difference": 0.525, "mean_absolute_difference_as_percent_of_the_mean_size": 4.8, "mean_absolute_difference_in_changes_between_members_as_percent_of_their_mean_size": 3.4}, "PBEsol against r²SCAN": {"on_each_member's_sign": {"agree": 2, "disagree": 0}, "on_each_pair's_order": {"agree": 1, "disagree": 0}, "mean_difference": 1.13, "mean_absolute_difference_as_percent_of_the_mean_size": 10.3, "mean_absolute_difference_in_changes_between_members_as_percent_of_their_mean_size": 3.4}, "RPBE against r²SCAN": {"on_each_member's_sign": {"agree": 2, "disagree": 0}, "on_each_pair's_order": {"agree": 1, "disagree": 0}, "mean_difference": -1.57, "mean_absolute_difference_as_percent_of_the_mean_size": 14.4, "mean_absolute_difference_in_changes_between_members_as_percent_of_their_mean_size": 20.7}}}]}